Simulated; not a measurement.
{"material": "amorphous Al₀.₉La₀.₁O₁.₅ on monolayer MoS₂", "family": "amorphous insulators on monolayer channels", "design": {"channel": "MoS2", "host": "Al", "guest": "La", "share": 0.1, "nitrogen": 0}, "what": "one periodic stack of amorphous Al₀.₉La₀.₁O₁.₅ and monolayer MoS₂, with two interfaces", "formula": "Al47La5Mo12H8O82S24", "method": "A stack is periodic, with one perfect trigonal prismatic sheet of 12 formula units between the two faces of a film of the insulator. The film was melted and quenched alone by the learned potential PET-MAD, with every mass set to 25 u, and four hydrogens on each face, which extra anions balance (two H₂O in an oxide). Restraints kept it within 21 Å, the anions apart, and each hydrogen on an anion near its face. That potential, with D3's dispersion, laid the sheet on the film and set the stack's height. Then r²SCAN+rVV10 relaxed its atoms for up to about eight steps at Γ, and r²SCAN at one other k-point lined up the sheet and the film's middle by the potentials at their atoms. The insulator's edges are medians over 6 cells of the glass alone, which PET-MAD quenched and r²SCAN relaxed. They are from PBE0 with 1/ε∞ of exact exchange, in one snapshot of PET-MAD's zero-point and 300 K vibrations. The sheet is cut from the 2H crystal, as r²SCAN+rVV10 relaxes that. Its edges are the free sheet's in HSE06, each moved as spin–orbit coupling moves r²SCAN's. The code is our DFT code, but for the crystal, the spin–orbit shifts and the glass's ε∞, which are VASP's.", "check_against_measurements": {"summary": "This method failed its check, against 20 barriers for holes by photoemission on MoS₂ and WS₂ of one or more layers. A change of insulator was 1.31 eV off (root mean square), where 0.5 was allowed and predicting no change gives 1.28. The values were 1.0 eV off, and the worst, one each of TiO₂ and ZnO, 2.5 eV. Three changes of channel on silica were 0.95 eV off, against 0.57. Six conduction edges by internal photoemission were from 0.4 eV too low to 1.4 eV too high. These figures are from before hydrogen was tethered to the anions in the melt. The channel's gap, which the barrier for electrons subtracts, is unchecked, as are the density, the permittivity and the bonds.", "properties": {}}, "caveats": ["The barriers rest on the dipoles of the film's faces, which the potential and the assumed amount of hydrogen set, and the standard errors leave that out. The potential feels no long-range field, and nothing keeps a film unpolarised. So a stack's barriers are for the film's middle, between faces whose own can differ by 2 eV. An insulator that is grown on a sheet may meet it quite differently, and its screening of the sheet's gap isn't included.", "A stack has a gap if r²SCAN gives it over 0.3 eV at its one k-point. The others are averaged in, and the mean is unsound if they are the majority.", "By our own rule, a cell is partly crystallised if its cations' strongest Bragg peak is over half a perfect crystal's. Glassy ones have 0.15 to 0.4 of it, and some lie between.", "The hybrid's gaps of these glasses can miss those of real films by about 2 eV either way. Silica's is 9.9 eV against a measured 8.9 (Afanas'ev and Stesmans, 2000).", "The quick quench leaves defects in some films, such as molecules of water, or silicon with under four anions."], "against_photoemission": "This very pair wasn't compared. In the check's Al₂O₃ on monolayer MoS₂, the insulator's conduction edge over the channel's valence edge is 0.31 eV above one group's measured value, and the barrier for holes is 0.61 eV below one group's measured value. In the check's Al₂O₃ on multilayer MoS₂, the barrier for holes is within 0.1 eV of the median of 2 series of measurements (whose values span 0.0 eV). This design may miss by another amount.", "this_stack": {"electron_barrier_ev": 2.082, "hole_barrier_ev": 2.888, "r2scan_gap_at_one_k_point_ev": 2.134}, "mean_of_all_stacks": {"electron_barrier_ev": 2.324, "hole_barrier_ev": 2.651, "percent_with_a_gap": 100.0}, "partly_crystallised": false, "strongest_bragg_peak_of_the_cations": 0.171, "closest_pair_across_without_hydrogen": {"atoms": "S–O", "angstrom": 3.1}, "hydrogens_on_no_anion": 0, "oxygens_with_two_or_more_hydrogens": 0, "quench_ps": 14.4, "structure_from_learned_potential": {"lattice_angstrom": [[11.0, 0.0, 0.0], [-5.5, 9.526, 0.0], [0.0, 0.0, 27.986]], "sites_fractional": [["Mo", 0.1528, 0.6743, 0.0536], ["S", 0.8194, 0.3434, 0.9992], ["S", 0.8193, 0.3407, 0.1092], ["Mo", 0.3194, 0.0072, 0.0534], ["S", 0.9857, 0.6737, 0.9983], ["S", 0.9869, 0.6754, 0.1094], ["Mo", 0.1533, 0.1743, 0.0531], ["S", 0.819, 0.8397, 0.9977], ["S", 0.8191, 0.8412, 0.1088], ["Mo", 0.3197, 0.5075, 0.0533], ["S", 0.9856, 0.1747, 0.9976], ["S", 0.9846, 0.1737, 0.1078], ["Mo", 0.4853, 0.84, 0.0531], ["S", 0.1533, 0.5084, 0.9979], ["S", 0.1533, 0.5079, 0.109], ["Mo", 0.4858, 0.3407, 0.0535], ["S", 0.1526, 0.0065, 0.9981], ["S", 0.1526, 0.0078, 0.1088], ["Mo", 0.6523, 0.6737, 0.0535], ["S", 0.3202, 0.3415, 0.9976], ["S", 0.3193, 0.341, 0.1089], ["Mo", 0.8177, 0.0061, 0.0529], ["S", 0.4862, 0.6737, 0.9977], ["S", 0.486, 0.6744, 0.1089], ["Mo", 0.6518, 0.1734, 0.0535], ["S", 0.3189, 0.8405, 0.9978], ["S", 0.3196, 0.8411, 0.1089], ["Mo", 0.8192, 0.5088, 0.0543], ["S", 0.486, 0.1743, 0.998], ["S", 0.4856, 0.174, 0.109], ["Mo", 0.9857, 0.8404, 0.0535], ["S", 0.6529, 0.5073, 0.9983], ["S", 0.6516, 0.5077, 0.1093], ["Mo", 0.9866, 0.3421, 0.0533], ["S", 0.6515, 0.007, 0.9975], ["S", 0.6515, 0.0062, 0.1086], ["O", 0.6943, 0.4836, 0.3774], ["Al", 0.37, 0.1288, 0.4014], ["O", 0.0526, 0.2759, 0.8442], ["O", 0.5085, 0.4754, 0.7855], ["O", 0.3414, 0.4366, 0.7], ["La", 0.8566, 0.1451, 0.6877], ["O", 0.0977, 0.1136, 0.54], ["O", 0.6252, 0.959, 0.738], ["Al", 0.2785, 0.7836, 0.7021], ["O", 0.2498, 0.949, 0.3929], ["Al", 0.5368, 0.7814, 0.7527], ["O", 0.9331, 0.0128, 0.2889], ["O", 0.3519, 0.4579, 0.8727], ["La", 0.292, 0.2634, 0.6052], ["O", 0.545, 0.1698, 0.3932], ["Al", 0.5089, 0.9101, 0.6114], ["Al", 0.2561, 0.9118, 0.3277], ["Al", 0.2537, 0.0454, 0.7141], ["O", 0.8751, 0.3028, 0.802], ["O", 0.5056, 0.034, 0.5716], ["O", 0.4213, 0.6805, 0.4129], ["O", 0.3462, 0.9624, 0.7346], ["O", 0.986, 0.6812, 0.4006], ["O", 0.7207, 0.0988, 0.4718], ["Al", 0.1278, 0.8163, 0.4334], ["O", 0.9402, 0.0706, 0.4549], ["O", 0.468, 0.866, 0.4926], ["O", 0.808, 0.0248, 0.843], ["O", 0.6297, 0.4748, 0.7016], ["O", 0.7936, 0.9812, 0.5395], ["Al", 0.5851, 0.7911, 0.3872], ["Al", 0.5678, 0.6529, 0.5758], ["Al", 0.2557, 0.59, 0.6025], ["La", 0.9349, 0.5149, 0.6789], ["O", 0.2503, 0.4386, 0.5761], ["Al", 0.4209, 0.551, 0.8213], ["O", 0.4271, 0.9833, 0.3138], ["O", 0.948, 0.0302, 0.6351], ["Al", 0.549, 0.2892, 0.693], ["O", 0.516, 0.2507, 0.6338], ["Al", 0.9803, 0.1394, 0.3392], ["O", 0.5815, 0.7175, 0.515], ["O", 0.1641, 0.0031, 0.3102], ["Al", 0.6969, 0.5991, 0.3311], ["O", 0.6385, 0.2041, 0.7128], ["O", 0.1024, 0.7189, 0.7198], ["O", 0.5116, 0.4532, 0.4671], ["Al", 0.6638, 0.5928, 0.753], ["Al", 0.4198, 0.9892, 0.5141], ["Al", 0.6474, 0.611, 0.4902], ["Al", 0.8195, 0.5514, 0.4247], ["O", 0.7952, 0.4126, 0.4594], ["O", 0.1002, 0.5454, 0.5655], ["Al", 0.9551, 0.1261, 0.5147], ["Al", 0.5174, 0.5429, 0.6771], ["O", 0.3173, 0.2057, 0.4453], ["Al", 0.868, 0.2038, 0.855], ["O", 0.1509, 0.1282, 0.8899], ["La", 0.3286, 0.4174, 0.4105], ["O", 0.0398, 0.8896, 0.4672], ["O", 0.9332, 0.7656, 0.6662], ["O", 0.0559, 0.4173, 0.7268], ["Al", 0.9747, 0.9004, 0.3192], ["O", 0.9208, 0.4673, 0.3395], ["Al", 0.2599, 0.1939, 0.312], ["Al", 0.8646, 0.2988, 0.3294], ["O", 0.3568, 0.7042, 0.7365], ["O", 0.1493, 0.7426, 0.3143], ["Al", 0.6475, 0.903, 0.4959], ["Al", 0.8334, 0.6748, 0.5875], ["Al", 0.3353, 0.6996, 0.4629], ["O", 0.6839, 0.229, 0.3196], ["Al", 0.7916, 0.0656, 0.4198], ["Al", 0.9366, 0.1297, 0.2432], ["O", 0.0914, 0.9575, 0.7444], ["O", 0.2446, 0.221, 0.8048], ["O", 0.6097, 0.6826, 0.3494], ["Al", 0.0275, 0.9233, 0.6338], ["O", 0.9343, 0.9505, 0.375], ["O", 0.6916, 0.5838, 0.5473], ["Al", 0.9854, 0.7836, 0.7263], ["O", 0.7962, 0.0746, 0.2052], ["O", 0.3432, 0.2908, 0.2621], ["Al", 0.0542, 0.3294, 0.7807], ["Al", 0.3431, 0.3421, 0.7584], ["O", 0.641, 0.97, 0.3739], ["O", 0.7284, 0.7606, 0.6078], ["Al", 0.101, 0.957, 0.5256], ["Al", 0.2215, 0.2914, 0.8605], ["O", 0.4474, 0.2788, 0.5506], ["O", 0.5365, 0.7266, 0.8109], ["Al", 0.7145, 0.2525, 0.4875], ["O", 0.6838, 0.9866, 0.63], ["O", 0.5242, 0.1661, 0.4884], ["Al", 0.145, 0.4405, 0.5278], ["O", 0.6, 0.687, 0.7173], ["O", 0.209, 0.7449, 0.4637], ["Al", 0.9084, 0.4068, 0.5767], ["O", 0.1994, 0.0331, 0.6538], ["O", 0.3813, 0.2265, 0.7222], ["O", 0.7794, 0.2179, 0.9015], ["Al", 0.7941, 0.9404, 0.6006], ["O", 0.4033, 0.2511, 0.3526], ["O", 0.4367, 0.7298, 0.5925], ["Al", 0.9906, 0.6407, 0.3382], ["O", 0.7858, 0.6863, 0.4492], ["Al", 0.5704, 0.0665, 0.3486], ["O", 0.9911, 0.8438, 0.5745], ["O", 0.8416, 0.6915, 0.7646], ["O", 0.8896, 0.1987, 0.3777], ["Al", 0.5201, 0.0206, 0.7142], ["O", 0.7095, 0.87, 0.4384], ["O", 0.2495, 0.5126, 0.4776], ["O", 0.6074, 0.4421, 0.2959], ["O", 0.0952, 0.1904, 0.2134], ["O", 0.4885, 0.5158, 0.6177], ["O", 0.9085, 0.3302, 0.6336], ["O", 0.9941, 0.16, 0.7547], ["O", 0.8786, 0.713, 0.3161], ["O", 0.7346, 0.2969, 0.5512], ["O", 0.948, 0.2404, 0.291], ["O", 0.977, 0.2939, 0.5275], ["O", 0.1614, 0.2423, 0.3496], ["O", 0.2648, 0.9795, 0.5266], ["La", 0.0155, 0.0218, 0.8105], ["Al", 0.8946, 0.8886, 0.4359], ["O", 0.8754, 0.5439, 0.6029], ["O", 0.2566, 0.454, 0.7806], ["Al", 0.4491, 0.2797, 0.4888], ["O", 0.2152, 0.6092, 0.6622], ["O", 0.4232, 0.9042, 0.664], ["Al", 0.5967, 0.3186, 0.3458], ["Al", 0.5619, 0.2221, 0.577], ["Al", 0.2429, 0.5237, 0.7181], ["H", 0.5228, 0.405, 0.2755], ["H", 0.7074, 0.0586, 0.2166], ["H", 0.1042, 0.2281, 0.1819], ["H", 0.278, 0.2759, 0.2362], ["H", 0.7949, 0.2841, 0.7828], ["H", 0.7109, 0.9514, 0.8446], ["H", 0.7936, 0.3027, 0.9161], ["H", 0.1513, 0.1085, 0.9234]]}, "structure_after_r2scan": {"lattice_angstrom": [[11.0, 0.0, 0.0], [-5.5, 9.526, 0.0], [0.0, 0.0, 27.986]], "sites_fractional": [["Mo", 0.1201, 0.6954, 0.0537], ["S", 0.7865, 0.3634, 0.9986], ["S", 0.787, 0.3617, 0.1096], ["Mo", 0.2874, 0.0286, 0.0538], ["S", 0.953, 0.6952, 0.9982], ["S", 0.9537, 0.6956, 0.1098], ["Mo", 0.12, 0.1956, 0.0539], ["S", 0.7867, 0.8619, 0.9979], ["S", 0.7864, 0.8623, 0.1097], ["Mo", 0.2869, 0.5288, 0.0535], ["S", 0.954, 0.1951, 0.9978], ["S", 0.9527, 0.1957, 0.1091], ["Mo", 0.4536, 0.862, 0.0536], ["S", 0.1203, 0.5291, 0.9976], ["S", 0.1203, 0.5285, 0.1094], ["Mo", 0.4535, 0.3617, 0.0538], ["S", 0.1198, 0.0281, 0.9988], ["S", 0.1202, 0.0284, 0.1096], ["Mo", 0.62, 0.6954, 0.0537], ["S", 0.2867, 0.3615, 0.9979], ["S", 0.2871, 0.3626, 0.1095], ["Mo", 0.7866, 0.0286, 0.0537], ["S", 0.4537, 0.6954, 0.9977], ["S", 0.4533, 0.6953, 0.1094], ["Mo", 0.6199, 0.1949, 0.0537], ["S", 0.2868, 0.862, 0.9979], ["S", 0.287, 0.8619, 0.1096], ["Mo", 0.7866, 0.5292, 0.0542], ["S", 0.4535, 0.1953, 0.9979], ["S", 0.4537, 0.1951, 0.1097], ["Mo", 0.9527, 0.8615, 0.054], ["S", 0.6201, 0.5286, 0.9981], ["S", 0.6197, 0.5288, 0.1098], ["Mo", 0.9538, 0.3622, 0.0534], ["S", 0.62, 0.0285, 0.9978], ["S", 0.62, 0.0284, 0.1095], ["O", 0.706, 0.4752, 0.3766], ["Al", 0.3775, 0.1203, 0.4012], ["O", 0.0592, 0.2779, 0.8433], ["O", 0.5162, 0.4745, 0.7857], ["O", 0.3496, 0.435, 0.6996], ["La", 0.8653, 0.1435, 0.6874], ["O", 0.1097, 0.105, 0.5397], ["O", 0.6354, 0.9576, 0.7371], ["Al", 0.2869, 0.7822, 0.7021], ["O", 0.2586, 0.9402, 0.3931], ["Al", 0.5462, 0.7802, 0.7519], ["O", 0.9426, 0.0024, 0.288], ["O", 0.3594, 0.4589, 0.8726], ["La", 0.3009, 0.2595, 0.6049], ["O", 0.5528, 0.1621, 0.3931], ["Al", 0.5168, 0.9053, 0.6113], ["Al", 0.2646, 0.9029, 0.3277], ["Al", 0.2632, 0.0444, 0.7152], ["O", 0.8762, 0.2943, 0.8002], ["O", 0.5155, 0.0308, 0.5717], ["O", 0.4324, 0.6696, 0.4135], ["O", 0.3566, 0.9613, 0.7345], ["O", 0.993, 0.6744, 0.3996], ["O", 0.7298, 0.0916, 0.4714], ["Al", 0.1365, 0.8062, 0.4332], ["O", 0.9494, 0.0608, 0.4541], ["O", 0.4767, 0.8597, 0.4921], ["O", 0.8161, 0.0253, 0.8444], ["O", 0.6383, 0.4722, 0.7022], ["O", 0.8039, 0.9744, 0.5388], ["Al", 0.595, 0.7819, 0.3871], ["Al", 0.5758, 0.6488, 0.5756], ["Al", 0.2612, 0.586, 0.6027], ["La", 0.9389, 0.5136, 0.6817], ["O", 0.2534, 0.4321, 0.578], ["Al", 0.4304, 0.5517, 0.8214], ["O", 0.4356, 0.9784, 0.3136], ["O", 0.9576, 0.0285, 0.6347], ["Al", 0.5574, 0.287, 0.6935], ["O", 0.527, 0.2476, 0.6342], ["Al", 0.9876, 0.13, 0.3379], ["O", 0.5893, 0.7112, 0.5149], ["O", 0.1726, 0.9938, 0.3105], ["Al", 0.7068, 0.5909, 0.3306], ["O", 0.6485, 0.203, 0.7132], ["O", 0.1114, 0.7168, 0.7211], ["O", 0.5221, 0.4472, 0.4668], ["Al", 0.672, 0.5917, 0.7535], ["Al", 0.434, 0.9863, 0.5137], ["Al", 0.6562, 0.6054, 0.4898], ["Al", 0.8286, 0.5448, 0.4246], ["O", 0.8061, 0.4082, 0.4602], ["O", 0.1045, 0.5383, 0.5649], ["Al", 0.9672, 0.1172, 0.5137], ["Al", 0.5263, 0.54, 0.6767], ["O", 0.3284, 0.199, 0.4455], ["Al", 0.8741, 0.2045, 0.8546], ["O", 0.1551, 0.1288, 0.8893], ["La", 0.3346, 0.4093, 0.4106], ["O", 0.0476, 0.8789, 0.4672], ["O", 0.9431, 0.7673, 0.6684], ["O", 0.0641, 0.4168, 0.7268], ["Al", 0.9832, 0.8901, 0.3189], ["O", 0.9389, 0.4591, 0.3394], ["Al", 0.2673, 0.1844, 0.3117], ["Al", 0.8723, 0.2894, 0.3284], ["O", 0.3657, 0.703, 0.7364], ["O", 0.1592, 0.7339, 0.3142], ["Al", 0.6567, 0.8964, 0.4954], ["Al", 0.8411, 0.6727, 0.5871], ["Al", 0.3456, 0.6904, 0.4633], ["O", 0.692, 0.2219, 0.3195], ["Al", 0.8003, 0.0565, 0.4194], ["Al", 0.9378, 0.1146, 0.2424], ["O", 0.1034, 0.9565, 0.7467], ["O", 0.2531, 0.222, 0.8053], ["O", 0.622, 0.676, 0.3491], ["Al", 0.0367, 0.9208, 0.6346], ["O", 0.9415, 0.9394, 0.3744], ["O", 0.7021, 0.5796, 0.5468], ["Al", 0.9957, 0.7836, 0.7284], ["O", 0.7921, 0.0518, 0.2065], ["O", 0.3461, 0.2767, 0.2607], ["Al", 0.0602, 0.3271, 0.7802], ["Al", 0.3512, 0.3416, 0.7586], ["O", 0.6469, 0.96, 0.3738], ["O", 0.7375, 0.7578, 0.6074], ["Al", 0.1121, 0.9479, 0.5253], ["Al", 0.2284, 0.293, 0.8606], ["O", 0.4557, 0.2713, 0.5503], ["O", 0.5484, 0.7266, 0.81], ["Al", 0.7288, 0.2476, 0.488], ["O", 0.6921, 0.9826, 0.6293], ["O", 0.5379, 0.1627, 0.489], ["Al", 0.1506, 0.4324, 0.5279], ["O", 0.6084, 0.6846, 0.7167], ["O", 0.2128, 0.7252, 0.4605], ["Al", 0.9154, 0.4103, 0.5789], ["O", 0.2085, 0.0324, 0.6547], ["O", 0.3902, 0.2257, 0.7228], ["O", 0.7956, 0.2276, 0.9025], ["Al", 0.8037, 0.938, 0.6002], ["O", 0.4112, 0.2431, 0.3524], ["O", 0.4438, 0.7248, 0.5925], ["Al", 0.0003, 0.6313, 0.3378], ["O", 0.7937, 0.6791, 0.4486], ["Al", 0.5787, 0.0586, 0.3487], ["O", 0.0021, 0.8392, 0.5754], ["O", 0.8494, 0.6886, 0.7653], ["O", 0.8952, 0.1871, 0.3766], ["Al", 0.5297, 0.0191, 0.7139], ["O", 0.7178, 0.8622, 0.4383], ["O", 0.2628, 0.5046, 0.4792], ["O", 0.6154, 0.4334, 0.2957], ["O", 0.0934, 0.1771, 0.2104], ["O", 0.4983, 0.5111, 0.6173], ["O", 0.917, 0.3314, 0.6349], ["O", 0.0032, 0.159, 0.7538], ["O", 0.8881, 0.7026, 0.3148], ["O", 0.7464, 0.2944, 0.552], ["O", 0.9529, 0.2287, 0.2897], ["O", 0.9873, 0.2831, 0.5248], ["O", 0.1689, 0.2331, 0.3493], ["O", 0.2724, 0.9619, 0.5242], ["La", 0.0237, 0.0231, 0.8122], ["Al", 0.9041, 0.8793, 0.4352], ["O", 0.8829, 0.5438, 0.6048], ["O", 0.2649, 0.4533, 0.7801], ["Al", 0.462, 0.2751, 0.4882], ["O", 0.2228, 0.6084, 0.6623], ["O", 0.4322, 0.9019, 0.6639], ["Al", 0.6039, 0.3099, 0.3457], ["Al", 0.5723, 0.2184, 0.5773], ["Al", 0.2514, 0.5225, 0.7181], ["H", 0.5332, 0.3989, 0.2747], ["H", 0.7013, 0.0277, 0.2186], ["H", 0.1065, 0.235, 0.1831], ["H", 0.2797, 0.2593, 0.235], ["H", 0.7941, 0.2712, 0.7812], ["H", 0.7203, 0.9485, 0.8447], ["H", 0.8052, 0.3124, 0.9154], ["H", 0.1405, 0.104, 0.9228]]}, "definitions": "The barrier for holes is the channel's valence edge less the insulator's, and that for electrons is the insulator's conduction edge less the channel's. By our own rule, the glass's valence edge passes over one filled level for every 20 anions, which in oxides usually puts it 0.2 to 0.7 eV under the highest, and with nitrogen can put it further. Its conduction edge passes over up to as many empty levels that are spread over fewer than ten atoms.", "run_times": ["r²SCAN and HSE06 on the channel in our DFT code, 2 runs (3 to 12 atoms): 8 to 30 s each on 16 vCPUs (AMD EPYC, Intel Xeon).", "melt, quench and vibrations of the glass with PET-MAD, 6 runs (120 atoms): 2,777 to 2,895 s each on 4 vCPUs (AMD EPYC).", "r²SCAN relaxation of the glass in our DFT code, 6 runs (120 atoms): 106 to 367 s each on 16 vCPUs (AMD EPYC, Intel Xeon).", "levels of the glass in our DFT code, once with HSE06 and twice with dielectric-dependent PBE0, 6 runs (120 atoms): 172 to 497 s each on 16 vCPUs (AMD EPYC, Intel Xeon).", "melt and quench of the film with PET-MAD, 16 runs (142 atoms): 2,081 to 4,354 s each on 4 vCPUs (AMD EPYC).", "relaxation of the sheet on the film with PET-MAD and D3, 16 runs (178 atoms): 449 to 817 s each on 4 vCPUs (AMD EPYC).", "r²SCAN+rVV10 relaxation of the stack in our DFT code, 16 runs (178 atoms): 58 to 168 s each on 16 vCPUs (AMD EPYC, Intel Xeon)."]}